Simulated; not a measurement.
{"material": "amorphous GeZnO₃ on 4H-SiC", "family": "amorphous insulators on GaN and silicon carbide", "design": {"channel": "4H-SiC", "host": "Ge", "guest": "Zn", "share": 0.5, "nitrogen": 0}, "what": "one periodic stack of amorphous GeZnO₃ and 4H-SiC(0001), with two interfaces", "formula": "Zn23C120Ge23H24O81Si120", "method": "Quenched from the melt with the learned potential PET-MAD, and partly relaxed in r²SCAN with the channel's inner planes held. The barriers use this stack's line-up, HSE06 edges for the channel, and dielectric-dependent PBE0 edges for the vibrating glass. The channel is two mirrored halves, whose backs are capped with hydrogen and face each other across a gap.", "check_against_measurements": {"summary": "Barriers for holes were compared with 18 photoemission values from three groups, mostly of simple oxides on GaN. A change of insulator within one group's values was 0.63 eV off, against 1.03 eV for predicting no change, but among the metal oxides alone it was hardly better than predicting no change. Barriers for electrons failed the same check (1.6 eV off, no better than no change), and oxynitrides, the interface's own dipole and the other properties are unchecked.", "properties": {"barrier for holes": {"bar": "missed, with an error in a change of 0.63 eV, where 0.5 was allowed and predicting no change gives 1.03", "least_change_taken_as_resolved": "0.65 eV"}}, "failed": {"barrier for electrons": "an error in a change of 1.63 eV, against a bar of 0.50 and 1.60 for predicting no change"}}, "known_limit": "Against 12 measured cases on GaN and SiC, ten of this method's conduction edges were within about 0.8 eV, as often high as low. MgO's was about 3 eV too low, and that of an oxide of Al and Ti 1.5 eV too high. So a change in the barrier for electrons between insulators was no better than predicting none.", "caveats": ["By our own rule, a cell is partly crystallised if its cations' strongest Bragg peak is over half a perfect crystal's. Glassy ones have 0.15 to 0.4 of it, and some lie between.", "The hybrid's gaps of these glasses can miss those of real films by about 2 eV either way. Silica's is 9.9 eV against a measured 8.9 (Afanas'ev and Stesmans, 2000), and MgO's barriers on GaN are 2.3 eV for holes and 0.1 for electrons, against a measured 1.2 and 2.8 (Supardan and colleagues, 2019)."], "quench_ps": 14.4, "partly_crystallised": false, "strongest_bragg_peak_of_the_cations": 0.211, "barriers_ev": {"electrons": -1.236, "holes": 2.917}, "r2scan_gap_at_one_k_point_ev": 1.056, "largest_force_left_ev_angstrom": 0.042, "structure_from_learned_potential": {"lattice_angstrom": [[9.228, 5.328, 0.0], [-9.228, 5.328, 0.0], [0.0, 0.0, 47.41]], "sites_fractional": [["Si", 1.0, 0.5028, 0.5771], ["Si", 0.1668, 0.8364, 0.5772], ["Si", 0.9987, 0.0015, 0.5783], ["Si", 0.1628, 0.3343, 0.5781], ["Si", 0.3328, 0.6695, 0.5786], ["Si", 0.3316, 0.1684, 0.5778], ["Si", 0.5004, 0.5014, 0.5787], ["Si", 0.6675, 0.8353, 0.5784], ["Si", 0.4968, 0.0023, 0.5786], ["Si", 0.6672, 0.3332, 0.5779], ["Si", 0.8356, 0.6693, 0.5785], ["Si", 0.8303, 0.1659, 0.5776], ["C", 0.1674, 0.6693, 0.5644], ["C", 0.3327, 0.0025, 0.5645], ["C", 0.165, 0.1688, 0.5648], ["C", 0.3327, 0.5015, 0.5657], ["C", 0.4997, 0.8355, 0.5653], ["C", 0.5002, 0.3348, 0.5649], ["C", 0.6671, 0.6678, 0.5655], ["C", 0.8327, 0.0011, 0.5646], ["C", 0.6645, 0.1661, 0.5648], ["C", 0.8327, 0.5017, 0.5647], ["C", 0.9998, 0.8353, 0.5647], ["C", 0.9974, 0.3337, 0.5646], ["Si", 0.167, 0.6672, 0.5249], ["Si", 0.3334, 0.0005, 0.5249], ["Si", 0.1662, 0.167, 0.5251], ["Si", 0.3333, 0.5003, 0.5254], ["Si", 0.4999, 0.8338, 0.5253], ["Si", 0.5001, 0.3337, 0.5252], ["Si", 0.6667, 0.6667, 0.5254], ["Si", 0.8332, 0.0001, 0.525], ["Si", 0.666, 0.1663, 0.525], ["Si", 0.833, 0.5004, 0.525], ["Si", 0.9997, 0.8335, 0.525], ["Si", 0.9995, 0.3331, 0.5249], ["C", 0.1667, 0.5, 0.5118], ["C", 0.3333, 0.8333, 0.5118], ["C", 0.1667, 1.0, 0.5118], ["C", 0.3333, 0.3333, 0.5118], ["C", 0.5, 0.6667, 0.5118], ["C", 0.5, 0.1667, 0.5118], ["C", 0.6667, 0.5, 0.5118], ["C", 0.8333, 0.8333, 0.5118], ["C", 0.6667, 1.0, 0.5118], ["C", 0.8333, 0.3333, 0.5118], ["C", 0.0, 0.6667, 0.5118], ["C", 0.0, 0.1667, 0.5118], ["Si", 0.1667, 0.5, 0.4718], ["Si", 0.3333, 0.8333, 0.4718], ["Si", 0.1667, 1.0, 0.4718], ["Si", 0.3333, 0.3333, 0.4718], ["Si", 0.5, 0.6667, 0.4718], ["Si", 0.5, 0.1667, 0.4718], ["Si", 0.6667, 0.5, 0.4718], ["Si", 0.8333, 0.8333, 0.4718], ["Si", 0.6667, 1.0, 0.4718], ["Si", 0.8333, 0.3333, 0.4718], ["Si", 0.0, 0.6667, 0.4718], ["Si", 0.0, 0.1667, 0.4718], ["C", 0.1667, 0.6667, 0.4585], ["C", 0.3333, 0.0, 0.4585], ["C", 0.1667, 0.1667, 0.4585], ["C", 0.3333, 0.5, 0.4585], ["C", 0.5, 0.8333, 0.4585], ["C", 0.5, 0.3333, 0.4585], ["C", 0.6667, 0.6667, 0.4585], ["C", 0.8333, 0.0, 0.4585], ["C", 0.6667, 0.1667, 0.4585], ["C", 0.8333, 0.5, 0.4585], ["C", 0.0, 0.8333, 0.4585], ["C", 0.0, 0.3333, 0.4585], ["Si", 0.1667, 0.6667, 0.4187], ["Si", 0.3333, 0.0, 0.4187], ["Si", 0.1667, 0.1667, 0.4187], ["Si", 0.3333, 0.5, 0.4187], ["Si", 0.5, 0.8333, 0.4187], ["Si", 0.5, 0.3333, 0.4187], ["Si", 0.6667, 0.6667, 0.4187], ["Si", 0.8333, 0.0, 0.4187], ["Si", 0.6667, 0.1667, 0.4187], ["Si", 0.8333, 0.5, 0.4187], ["Si", 0.0, 0.8333, 0.4187], ["Si", 0.0, 0.3333, 0.4187], ["C", 1.0, 0.5, 0.4055], ["C", 0.1667, 0.8333, 0.4055], ["C", 0.0, 0.0, 0.4055], ["C", 0.1667, 0.3333, 0.4055], ["C", 0.3333, 0.6667, 0.4055], ["C", 0.3333, 0.1667, 0.4055], ["C", 0.5, 0.5, 0.4055], ["C", 0.6667, 0.8333, 0.4055], ["C", 0.5, 1.0, 0.4055], ["C", 0.6667, 0.3333, 0.4055], ["C", 0.8333, 0.6667, 0.4055], ["C", 0.8333, 0.1667, 0.4055], ["Si", 1.0, 0.5, 0.3656], ["Si", 0.1667, 0.8333, 0.3656], ["Si", 0.0, 0.0, 0.3656], ["Si", 0.1667, 0.3333, 0.3656], ["Si", 0.3333, 0.6667, 0.3656], ["Si", 0.3333, 0.1667, 0.3656], ["Si", 0.5, 0.5, 0.3656], ["Si", 0.6667, 0.8333, 0.3656], ["Si", 0.5, 1.0, 0.3656], ["Si", 0.6667, 0.3333, 0.3656], ["Si", 0.8333, 0.6667, 0.3656], ["Si", 0.8333, 0.1667, 0.3656], ["C", 0.1667, 0.6667, 0.3523], ["C", 0.3333, 0.0, 0.3523], ["C", 0.1667, 0.1667, 0.3523], ["C", 0.3333, 0.5, 0.3523], ["C", 0.5, 0.8333, 0.3523], ["C", 0.5, 0.3333, 0.3523], ["C", 0.6667, 0.6667, 0.3523], ["C", 0.8333, 0.0, 0.3523], ["C", 0.6667, 0.1667, 0.3523], ["C", 0.8333, 0.5, 0.3523], ["C", 0.0, 0.8333, 0.3523], ["C", 0.0, 0.3333, 0.3523], ["H", 0.1667, 0.6667, 0.3297], ["H", 0.3333, 0.0, 0.3297], ["H", 0.1667, 0.1667, 0.3297], ["H", 0.3333, 0.5, 0.3297], ["H", 0.5, 0.8333, 0.3297], ["H", 0.5, 0.3333, 0.3297], ["H", 0.6667, 0.6667, 0.3297], ["H", 0.8333, 0.0, 0.3297], ["H", 0.6667, 0.1667, 0.3297], ["H", 0.8333, 0.5, 0.3297], ["H", 0.0, 0.8333, 0.3297], ["H", 0.0, 0.3333, 0.3297], ["Si", 0.006, 0.5058, 0.9995], ["Si", 0.165, 0.8336, 0.9998], ["Si", 0.0001, 0.0009, 0.001], ["Si", 0.1689, 0.3324, 0.0005], ["Si", 0.3398, 0.6699, 0.9993], ["Si", 0.3353, 0.1693, 0.0005], ["Si", 0.5074, 0.5044, 0.9998], ["Si", 0.6672, 0.8344, 0.0006], ["Si", 0.5021, 0.0061, 0.9976], ["Si", 0.6718, 0.3408, 0.9983], ["Si", 0.8341, 0.6711, 0.0026], ["Si", 0.8339, 0.1666, 0.9977], ["C", 0.172, 0.6701, 0.013], ["C", 0.3335, 0.0009, 0.0123], ["C", 0.168, 0.1678, 0.0141], ["C", 0.3362, 0.5008, 0.0125], ["C", 0.5012, 0.838, 0.0128], ["C", 0.503, 0.3354, 0.0129], ["C", 0.6673, 0.6693, 0.0149], ["C", 0.8341, 0.0014, 0.0132], ["C", 0.6688, 0.1713, 0.0117], ["C", 0.8378, 0.5032, 0.0133], ["C", 0.0023, 0.8364, 0.0142], ["C", 0.0022, 0.3356, 0.0119], ["Si", 0.1678, 0.6674, 0.0529], ["Si", 0.3337, 0.9999, 0.0526], ["Si", 0.1669, 0.1669, 0.0535], ["Si", 0.3339, 0.5002, 0.0528], ["Si", 0.5, 0.8346, 0.0526], ["Si", 0.5008, 0.3337, 0.0528], ["Si", 0.6664, 0.6671, 0.0538], ["Si", 0.8331, 0.0002, 0.0529], ["Si", 0.6669, 0.1674, 0.052], ["Si", 0.834, 0.4997, 0.053], ["Si", 0.0006, 0.8341, 0.0536], ["Si", 1.0, 0.3336, 0.0524], ["C", 0.1667, 0.5, 0.0663], ["C", 0.3333, 0.8333, 0.0663], ["C", 0.1667, 1.0, 0.0663], ["C", 0.3333, 0.3333, 0.0663], ["C", 0.5, 0.6667, 0.0663], ["C", 0.5, 0.1667, 0.0663], ["C", 0.6667, 0.5, 0.0663], ["C", 0.8333, 0.8333, 0.0663], ["C", 0.6667, 1.0, 0.0663], ["C", 0.8333, 0.3333, 0.0663], ["C", 0.0, 0.6667, 0.0663], ["C", 0.0, 0.1667, 0.0663], ["Si", 0.1667, 0.5, 0.1062], ["Si", 0.3333, 0.8333, 0.1062], ["Si", 0.1667, 1.0, 0.1062], ["Si", 0.3333, 0.3333, 0.1062], ["Si", 0.5, 0.6667, 0.1062], ["Si", 0.5, 0.1667, 0.1062], ["Si", 0.6667, 0.5, 0.1062], ["Si", 0.8333, 0.8333, 0.1062], ["Si", 0.6667, 1.0, 0.1062], ["Si", 0.8333, 0.3333, 0.1062], ["Si", 0.0, 0.6667, 0.1062], ["Si", 0.0, 0.1667, 0.1062], ["C", 0.1667, 0.6667, 0.1195], ["C", 0.3333, 0.0, 0.1195], ["C", 0.1667, 0.1667, 0.1195], ["C", 0.3333, 0.5, 0.1195], ["C", 0.5, 0.8333, 0.1195], ["C", 0.5, 0.3333, 0.1195], ["C", 0.6667, 0.6667, 0.1195], ["C", 0.8333, 0.0, 0.1195], ["C", 0.6667, 0.1667, 0.1195], ["C", 0.8333, 0.5, 0.1195], ["C", 0.0, 0.8333, 0.1195], ["C", 0.0, 0.3333, 0.1195], ["Si", 0.1667, 0.6667, 0.1593], ["Si", 0.3333, 0.0, 0.1593], ["Si", 0.1667, 0.1667, 0.1593], ["Si", 0.3333, 0.5, 0.1593], ["Si", 0.5, 0.8333, 0.1593], ["Si", 0.5, 0.3333, 0.1593], ["Si", 0.6667, 0.6667, 0.1593], ["Si", 0.8333, 0.0, 0.1593], ["Si", 0.6667, 0.1667, 0.1593], ["Si", 0.8333, 0.5, 0.1593], ["Si", 0.0, 0.8333, 0.1593], ["Si", 0.0, 0.3333, 0.1593], ["C", 1.0, 0.5, 0.1725], ["C", 0.1667, 0.8333, 0.1725], ["C", 0.0, 0.0, 0.1725], ["C", 0.1667, 0.3333, 0.1725], ["C", 0.3333, 0.6667, 0.1725], ["C", 0.3333, 0.1667, 0.1725], ["C", 0.5, 0.5, 0.1725], ["C", 0.6667, 0.8333, 0.1725], ["C", 0.5, 1.0, 0.1725], ["C", 0.6667, 0.3333, 0.1725], ["C", 0.8333, 0.6667, 0.1725], ["C", 0.8333, 0.1667, 0.1725], ["Si", 1.0, 0.5, 0.2124], ["Si", 0.1667, 0.8333, 0.2124], ["Si", 0.0, 0.0, 0.2124], ["Si", 0.1667, 0.3333, 0.2124], ["Si", 0.3333, 0.6667, 0.2124], ["Si", 0.3333, 0.1667, 0.2124], ["Si", 0.5, 0.5, 0.2124], ["Si", 0.6667, 0.8333, 0.2124], ["Si", 0.5, 1.0, 0.2124], ["Si", 0.6667, 0.3333, 0.2124], ["Si", 0.8333, 0.6667, 0.2124], ["Si", 0.8333, 0.1667, 0.2124], ["C", 0.1667, 0.6667, 0.2257], ["C", 0.3333, 0.0, 0.2257], ["C", 0.1667, 0.1667, 0.2257], ["C", 0.3333, 0.5, 0.2257], ["C", 0.5, 0.8333, 0.2257], ["C", 0.5, 0.3333, 0.2257], ["C", 0.6667, 0.6667, 0.2257], ["C", 0.8333, 0.0, 0.2257], ["C", 0.6667, 0.1667, 0.2257], ["C", 0.8333, 0.5, 0.2257], ["C", 0.0, 0.8333, 0.2257], ["C", 0.0, 0.3333, 0.2257], ["H", 0.1667, 0.6667, 0.2483], ["H", 0.3333, 0.0, 0.2483], ["H", 0.1667, 0.1667, 0.2483], ["H", 0.3333, 0.5, 0.2483], ["H", 0.5, 0.8333, 0.2483], ["H", 0.5, 0.3333, 0.2483], ["H", 0.6667, 0.6667, 0.2483], ["H", 0.8333, 0.0, 0.2483], ["H", 0.6667, 0.1667, 0.2483], ["H", 0.8333, 0.5, 0.2483], ["H", 0.0, 0.8333, 0.2483], ["H", 0.0, 0.3333, 0.2483], ["O", 0.1671, 0.8395, 0.612], ["O", 0.619, 0.4815, 0.6697], ["O", 0.0684, 0.4339, 0.9112], ["O", 0.3858, 0.5473, 0.9203], ["O", 0.1502, 0.9274, 0.6633], ["Zn", 0.1463, 0.6057, 0.8849], ["Zn", 0.6896, 0.0352, 0.9392], ["Ge", 0.3029, 0.15, 0.8927], ["O", 0.223, 0.2828, 0.7363], ["O", 0.2119, 0.037, 0.7508], ["O", 0.5173, 0.5382, 0.7797], ["O", 0.1712, 0.3156, 0.9648], ["Ge", 0.9514, 0.7999, 0.8012], ["Zn", 0.199, 0.4845, 0.9413], ["O", 0.2702, 0.2134, 0.8106], ["Zn", 0.3724, 0.9024, 0.9298], ["O", 0.3624, 0.4623, 0.8261], ["Ge", 0.1925, 0.8716, 0.7634], ["O", 0.8001, 0.0378, 0.825], ["O", 0.8225, 0.821, 0.663], ["O", 0.4058, 0.0901, 0.9111], ["O", 0.1452, 0.7548, 0.731], ["O", 0.8796, 0.3481, 0.6616], ["Zn", 0.2411, 0.4726, 0.7486], ["O", 0.7328, 0.9142, 0.7094], ["O", 0.8582, 0.6811, 0.8269], ["O", 0.8797, 0.5933, 0.9242], ["O", 0.3234, 0.17, 0.9657], ["O", 0.6601, 0.8315, 0.9664], ["O", 0.3813, 0.331, 0.8822], ["Zn", 0.9912, 0.3357, 0.6308], ["Ge", 0.8623, 0.2085, 0.8362], ["Zn", 0.3194, 0.3328, 0.6299], ["Ge", 0.4751, 0.3053, 0.6797], ["O", 0.4629, 0.2572, 0.7153], ["Ge", 0.8926, 0.95, 0.6907], ["O", 0.9109, 0.5258, 0.7105], ["O", 0.8376, 0.6811, 0.9688], ["Ge", 0.9981, 0.4747, 0.6853], ["O", 0.9017, 0.9059, 0.7819], ["O", 0.5971, 0.4182, 0.917], ["Zn", 0.9948, 0.842, 0.6354], ["O", 0.8358, 0.1607, 0.9642], ["Ge", 0.6049, 0.2229, 0.8119], ["Zn", 0.1457, 0.2573, 0.6932], ["O", 0.1317, 0.4311, 0.6968], ["Zn", 0.1184, 0.8472, 0.6986], ["O", 0.9481, 0.2434, 0.8684], ["Ge", 0.3497, 0.2237, 0.7441], ["O", 0.1862, 0.7339, 0.9172], ["O", 0.4916, 0.9432, 0.7146], ["Zn", 0.5885, 0.2361, 0.9297], ["Ge", 0.8859, 0.307, 0.7737], ["O", 0.1557, 0.3349, 0.613], ["Zn", 0.1807, 0.4834, 0.8181], ["O", 0.5905, 0.3799, 0.8202], ["Ge", 0.1641, 0.152, 0.9507], ["Zn", 0.68, 0.4976, 0.6298], ["O", 0.5584, 0.6147, 0.8716], ["Zn", 0.5061, 0.8425, 0.6307], ["O", 0.6942, 0.1792, 0.7859], ["O", 0.3651, 0.6571, 0.7285], ["O", 0.5014, 0.4953, 0.6136], ["O", 0.5029, 0.0192, 0.9632], ["Ge", 0.7112, 0.5538, 0.9436], ["O", 0.4925, 0.7395, 0.672], ["O", 0.3329, 0.6806, 0.6134], ["Zn", 0.6631, 0.189, 0.6402], ["Ge", 0.5975, 0.9179, 0.6895], ["O", 0.9895, 0.9953, 0.6126], ["Ge", 0.4415, 0.3796, 0.8026], ["O", 0.4926, 0.1751, 0.6611], ["O", 0.8982, 0.1543, 0.761], ["O", 0.7431, 0.2177, 0.911], ["O", 0.6747, 0.333, 0.6123], ["O", 0.8276, 0.1657, 0.6126], ["Ge", 0.5004, 0.4969, 0.9012], ["O", 0.8284, 0.4389, 0.7664], ["O", 0.0119, 0.01, 0.9663], ["Zn", 0.012, 0.0541, 0.7518], ["O", 0.1525, 0.9131, 0.8054], ["Ge", 0.9791, 0.5684, 0.7458], ["O", 0.2927, 0.5955, 0.7845], ["O", 0.5329, 0.5242, 0.9659], ["O", 0.0132, 0.7204, 0.7729], ["O", 0.3625, 0.8912, 0.7691], ["O", 0.0095, 0.5066, 0.6113], ["Zn", 0.1601, 0.6737, 0.6308], ["Ge", 0.526, 0.7091, 0.9408], ["Zn", 0.625, 0.6627, 0.6673], ["O", 0.7351, 0.2737, 0.8398], ["O", 0.464, 0.2798, 0.7725], ["O", 0.1572, 0.1295, 0.9148], ["O", 0.029, 0.5247, 0.9648], ["Ge", 0.043, 0.6706, 0.9423], ["O", 0.1392, 0.646, 0.6709], ["Ge", 0.9022, 0.3388, 0.8938], ["O", 0.351, 0.6627, 0.9644], ["Zn", 0.8168, 0.5029, 0.8433], ["O", 0.0004, 0.9396, 0.7166], ["O", 0.0526, 0.4516, 0.7533], ["Zn", 0.3192, 0.0261, 0.6385], ["Zn", 0.8375, 0.0076, 0.6345], ["O", 0.6697, 0.8423, 0.6129], ["O", 0.6787, 0.3689, 0.964], ["O", 0.5764, 0.8292, 0.7675], ["Ge", 0.2748, 0.0692, 0.8266], ["O", 0.1498, 0.8245, 0.9651], ["O", 0.4894, 0.0053, 0.6136], ["Zn", 0.7623, 0.9903, 0.7868], ["O", 0.3251, 0.1697, 0.6121], ["O", 0.32, 0.3166, 0.6705], ["Ge", 0.4365, 0.6179, 0.8486], ["O", 0.9748, 0.1146, 0.6726], ["Zn", 0.2984, 0.628, 0.6896], ["Ge", 0.4802, 0.6731, 0.7905], ["O", 0.5326, 0.8585, 0.9218], ["O", 0.6561, 0.6688, 0.9228], ["O", 0.6587, 0.0154, 0.6585], ["O", 0.9342, 0.4937, 0.8725], ["O", 0.9791, 0.3453, 0.8091], ["O", 0.2239, 0.0413, 0.862], ["O", 0.5378, 0.755, 0.8235], ["Ge", 0.4411, 0.8274, 0.7446], ["O", 0.4393, 0.072, 0.8211], ["O", 0.2661, 0.6057, 0.8537], ["O", 0.841, 0.6699, 0.6133]]}, "structure_after_r2scan": {"lattice_angstrom": [[9.228, 5.328, 0.0], [-9.228, 5.328, 0.0], [0.0, 0.0, 47.41]], "sites_fractional": [["Si", 0.9983, 0.5008, 0.5771], ["Si", 0.1658, 0.8338, 0.5772], ["Si", 0.9981, 0.999, 0.5784], ["Si", 0.1618, 0.3321, 0.5781], ["Si", 0.3314, 0.6667, 0.5786], ["Si", 0.3308, 0.1662, 0.5777], ["Si", 0.4995, 0.4994, 0.5789], ["Si", 0.6673, 0.8331, 0.5784], ["Si", 0.4959, 0.9994, 0.5782], ["Si", 0.6659, 0.3304, 0.5776], ["Si", 0.8336, 0.6658, 0.5784], ["Si", 0.8286, 0.1632, 0.5774], ["C", 0.1662, 0.6669, 0.5645], ["C", 0.3316, 0.0002, 0.5646], ["C", 0.1642, 0.1667, 0.565], ["C", 0.3318, 0.4994, 0.5659], ["C", 0.499, 0.8328, 0.5655], ["C", 0.4993, 0.333, 0.5651], ["C", 0.666, 0.6658, 0.5656], ["C", 0.8324, 0.9992, 0.5647], ["C", 0.6635, 0.1638, 0.5647], ["C", 0.8313, 0.4991, 0.5646], ["C", 0.9988, 0.8329, 0.5649], ["C", 0.9962, 0.3317, 0.5648], ["Si", 0.1668, 0.6668, 0.5248], ["Si", 0.3332, 0.0001, 0.5249], ["Si", 0.166, 0.1666, 0.5251], ["Si", 0.3332, 0.4999, 0.5254], ["Si", 0.4998, 0.8332, 0.5253], ["Si", 0.4999, 0.3334, 0.5251], ["Si", 0.6664, 0.6662, 0.5253], ["Si", 0.8332, 0.9998, 0.525], ["Si", 0.6659, 0.1659, 0.5249], ["Si", 0.8328, 0.4999, 0.5249], ["Si", 0.9996, 0.8332, 0.525], ["Si", 0.9992, 0.3327, 0.5249], ["C", 0.1667, 0.5, 0.5118], ["C", 0.3333, 0.8333, 0.5118], ["C", 0.1667, 1.0, 0.5118], ["C", 0.3333, 0.3333, 0.5118], ["C", 0.5, 0.6667, 0.5118], ["C", 0.5, 0.1667, 0.5118], ["C", 0.6667, 0.5, 0.5118], ["C", 0.8333, 0.8333, 0.5118], ["C", 0.6667, 1.0, 0.5118], ["C", 0.8333, 0.3333, 0.5118], ["C", 0.0, 0.6667, 0.5118], ["C", 0.0, 0.1667, 0.5118], ["Si", 0.1667, 0.5, 0.4718], ["Si", 0.3333, 0.8333, 0.4718], ["Si", 0.1667, 1.0, 0.4718], ["Si", 0.3333, 0.3333, 0.4718], ["Si", 0.5, 0.6667, 0.4718], ["Si", 0.5, 0.1667, 0.4718], ["Si", 0.6667, 0.5, 0.4718], ["Si", 0.8333, 0.8333, 0.4718], ["Si", 0.6667, 1.0, 0.4718], ["Si", 0.8333, 0.3333, 0.4718], ["Si", 0.0, 0.6667, 0.4718], ["Si", 0.0, 0.1667, 0.4718], ["C", 0.1667, 0.6667, 0.4585], ["C", 0.3333, 0.0, 0.4585], ["C", 0.1667, 0.1667, 0.4585], ["C", 0.3333, 0.5, 0.4585], ["C", 0.5, 0.8333, 0.4585], ["C", 0.5, 0.3333, 0.4585], ["C", 0.6667, 0.6667, 0.4585], ["C", 0.8333, 0.0, 0.4585], ["C", 0.6667, 0.1667, 0.4585], ["C", 0.8333, 0.5, 0.4585], ["C", 0.0, 0.8333, 0.4585], ["C", 0.0, 0.3333, 0.4585], ["Si", 0.1667, 0.6667, 0.4187], ["Si", 0.3333, 0.0, 0.4187], ["Si", 0.1667, 0.1667, 0.4187], ["Si", 0.3333, 0.5, 0.4187], ["Si", 0.5, 0.8333, 0.4187], ["Si", 0.5, 0.3333, 0.4187], ["Si", 0.6667, 0.6667, 0.4187], ["Si", 0.8333, 0.0, 0.4187], ["Si", 0.6667, 0.1667, 0.4187], ["Si", 0.8333, 0.5, 0.4187], ["Si", 0.0, 0.8333, 0.4187], ["Si", 0.0, 0.3333, 0.4187], ["C", 1.0, 0.5, 0.4055], ["C", 0.1667, 0.8333, 0.4055], ["C", 0.0, 0.0, 0.4055], ["C", 0.1667, 0.3333, 0.4055], ["C", 0.3333, 0.6667, 0.4055], ["C", 0.3333, 0.1667, 0.4055], ["C", 0.5, 0.5, 0.4055], ["C", 0.6667, 0.8333, 0.4055], ["C", 0.5, 1.0, 0.4055], ["C", 0.6667, 0.3333, 0.4055], ["C", 0.8333, 0.6667, 0.4055], ["C", 0.8333, 0.1667, 0.4055], ["Si", 1.0, 0.5, 0.3656], ["Si", 0.1667, 0.8333, 0.3656], ["Si", 0.0, 0.0, 0.3656], ["Si", 0.1667, 0.3333, 0.3656], ["Si", 0.3333, 0.6667, 0.3656], ["Si", 0.3333, 0.1667, 0.3656], ["Si", 0.5, 0.5, 0.3656], ["Si", 0.6667, 0.8333, 0.3656], ["Si", 0.5, 1.0, 0.3656], ["Si", 0.6667, 0.3333, 0.3656], ["Si", 0.8333, 0.6667, 0.3656], ["Si", 0.8333, 0.1667, 0.3656], ["C", 0.1667, 0.6667, 0.3523], ["C", 0.3333, 0.0, 0.3523], ["C", 0.1667, 0.1667, 0.3523], ["C", 0.3333, 0.5, 0.3523], ["C", 0.5, 0.8333, 0.3523], ["C", 0.5, 0.3333, 0.3523], ["C", 0.6667, 0.6667, 0.3523], ["C", 0.8333, 0.0, 0.3523], ["C", 0.6667, 0.1667, 0.3523], ["C", 0.8333, 0.5, 0.3523], ["C", 0.0, 0.8333, 0.3523], ["C", 0.0, 0.3333, 0.3523], ["H", 0.1667, 0.6667, 0.3297], ["H", 0.3333, 0.0, 0.3297], ["H", 0.1667, 0.1667, 0.3297], ["H", 0.3333, 0.5, 0.3297], ["H", 0.5, 0.8333, 0.3297], ["H", 0.5, 0.3333, 0.3297], ["H", 0.6667, 0.6667, 0.3297], ["H", 0.8333, 0.0, 0.3297], ["H", 0.6667, 0.1667, 0.3297], ["H", 0.8333, 0.5, 0.3297], ["H", 0.0, 0.8333, 0.3297], ["H", 0.0, 0.3333, 0.3297], ["Si", 0.0048, 0.5026, 0.9999], ["Si", 0.1642, 0.8311, 0.9996], ["Si", 0.999, 0.9984, 0.0012], ["Si", 0.1674, 0.3297, 0.0008], ["Si", 0.3376, 0.6667, 0.9996], ["Si", 0.3348, 0.1677, 0.0006], ["Si", 0.5043, 0.5034, 0.0002], ["Si", 0.6674, 0.8322, 0.0008], ["Si", 0.5014, 0.0041, 0.9976], ["Si", 0.6711, 0.3391, 0.999], ["Si", 0.8328, 0.6679, 0.0023], ["Si", 0.8329, 0.1642, 0.9979], ["C", 0.1708, 0.6682, 0.0129], ["C", 0.3329, 0.9991, 0.012], ["C", 0.1674, 0.1655, 0.0141], ["C", 0.3339, 0.4985, 0.0129], ["C", 0.5007, 0.8361, 0.0124], ["C", 0.5021, 0.3345, 0.0127], ["C", 0.667, 0.6673, 0.0148], ["C", 0.8335, 0.9995, 0.0133], ["C", 0.6678, 0.1693, 0.0117], ["C", 0.8373, 0.5014, 0.0134], ["C", 0.001, 0.8337, 0.0138], ["C", 0.001, 0.333, 0.012], ["Si", 0.1677, 0.6671, 0.0529], ["Si", 0.3333, 0.9994, 0.0525], ["Si", 0.1667, 0.1665, 0.0535], ["Si", 0.3334, 0.4996, 0.053], ["Si", 0.4998, 0.8342, 0.0526], ["Si", 0.5005, 0.3335, 0.0528], ["Si", 0.6665, 0.6668, 0.0537], ["Si", 0.833, 0.9997, 0.0529], ["Si", 0.6667, 0.167, 0.0521], ["Si", 0.834, 0.4995, 0.0531], ["Si", 0.0002, 0.8335, 0.0534], ["Si", 0.9997, 0.3331, 0.0525], ["C", 0.1667, 0.5, 0.0663], ["C", 0.3333, 0.8333, 0.0663], ["C", 0.1667, 1.0, 0.0663], ["C", 0.3333, 0.3333, 0.0663], ["C", 0.5, 0.6667, 0.0663], ["C", 0.5, 0.1667, 0.0663], ["C", 0.6667, 0.5, 0.0663], ["C", 0.8333, 0.8333, 0.0663], ["C", 0.6667, 1.0, 0.0663], ["C", 0.8333, 0.3333, 0.0663], ["C", 0.0, 0.6667, 0.0663], ["C", 0.0, 0.1667, 0.0663], ["Si", 0.1667, 0.5, 0.1062], ["Si", 0.3333, 0.8333, 0.1062], ["Si", 0.1667, 1.0, 0.1062], ["Si", 0.3333, 0.3333, 0.1062], ["Si", 0.5, 0.6667, 0.1062], ["Si", 0.5, 0.1667, 0.1062], ["Si", 0.6667, 0.5, 0.1062], ["Si", 0.8333, 0.8333, 0.1062], ["Si", 0.6667, 1.0, 0.1062], ["Si", 0.8333, 0.3333, 0.1062], ["Si", 0.0, 0.6667, 0.1062], ["Si", 0.0, 0.1667, 0.1062], ["C", 0.1667, 0.6667, 0.1195], ["C", 0.3333, 0.0, 0.1195], ["C", 0.1667, 0.1667, 0.1195], ["C", 0.3333, 0.5, 0.1195], ["C", 0.5, 0.8333, 0.1195], ["C", 0.5, 0.3333, 0.1195], ["C", 0.6667, 0.6667, 0.1195], ["C", 0.8333, 0.0, 0.1195], ["C", 0.6667, 0.1667, 0.1195], ["C", 0.8333, 0.5, 0.1195], ["C", 0.0, 0.8333, 0.1195], ["C", 0.0, 0.3333, 0.1195], ["Si", 0.1667, 0.6667, 0.1593], ["Si", 0.3333, 0.0, 0.1593], ["Si", 0.1667, 0.1667, 0.1593], ["Si", 0.3333, 0.5, 0.1593], ["Si", 0.5, 0.8333, 0.1593], ["Si", 0.5, 0.3333, 0.1593], ["Si", 0.6667, 0.6667, 0.1593], ["Si", 0.8333, 0.0, 0.1593], ["Si", 0.6667, 0.1667, 0.1593], ["Si", 0.8333, 0.5, 0.1593], ["Si", 0.0, 0.8333, 0.1593], ["Si", 0.0, 0.3333, 0.1593], ["C", 1.0, 0.5, 0.1725], ["C", 0.1667, 0.8333, 0.1725], ["C", 0.0, 0.0, 0.1725], ["C", 0.1667, 0.3333, 0.1725], ["C", 0.3333, 0.6667, 0.1725], ["C", 0.3333, 0.1667, 0.1725], ["C", 0.5, 0.5, 0.1725], ["C", 0.6667, 0.8333, 0.1725], ["C", 0.5, 1.0, 0.1725], ["C", 0.6667, 0.3333, 0.1725], ["C", 0.8333, 0.6667, 0.1725], ["C", 0.8333, 0.1667, 0.1725], ["Si", 1.0, 0.5, 0.2124], ["Si", 0.1667, 0.8333, 0.2124], ["Si", 0.0, 0.0, 0.2124], ["Si", 0.1667, 0.3333, 0.2124], ["Si", 0.3333, 0.6667, 0.2124], ["Si", 0.3333, 0.1667, 0.2124], ["Si", 0.5, 0.5, 0.2124], ["Si", 0.6667, 0.8333, 0.2124], ["Si", 0.5, 1.0, 0.2124], ["Si", 0.6667, 0.3333, 0.2124], ["Si", 0.8333, 0.6667, 0.2124], ["Si", 0.8333, 0.1667, 0.2124], ["C", 0.1667, 0.6667, 0.2257], ["C", 0.3333, 0.0, 0.2257], ["C", 0.1667, 0.1667, 0.2257], ["C", 0.3333, 0.5, 0.2257], ["C", 0.5, 0.8333, 0.2257], ["C", 0.5, 0.3333, 0.2257], ["C", 0.6667, 0.6667, 0.2257], ["C", 0.8333, 0.0, 0.2257], ["C", 0.6667, 0.1667, 0.2257], ["C", 0.8333, 0.5, 0.2257], ["C", 0.0, 0.8333, 0.2257], ["C", 0.0, 0.3333, 0.2257], ["H", 0.1667, 0.6667, 0.2483], ["H", 0.3333, 0.0, 0.2483], ["H", 0.1667, 0.1667, 0.2483], ["H", 0.3333, 0.5, 0.2483], ["H", 0.5, 0.8333, 0.2483], ["H", 0.5, 0.3333, 0.2483], ["H", 0.6667, 0.6667, 0.2483], ["H", 0.8333, 0.0, 0.2483], ["H", 0.6667, 0.1667, 0.2483], ["H", 0.8333, 0.5, 0.2483], ["H", 0.0, 0.8333, 0.2483], ["H", 0.0, 0.3333, 0.2483], ["O", 0.1667, 0.8352, 0.6121], ["O", 0.6095, 0.4628, 0.6699], ["O", 0.0602, 0.4093, 0.9116], ["O", 0.3805, 0.5308, 0.9202], ["O", 0.143, 0.9136, 0.6635], ["Zn", 0.135, 0.5795, 0.8856], ["Zn", 0.6866, 0.0138, 0.9409], ["Ge", 0.2991, 0.1349, 0.8934], ["O", 0.2128, 0.2609, 0.7353], ["O", 0.1996, 0.0149, 0.7525], ["O", 0.5239, 0.5228, 0.7816], ["O", 0.1691, 0.3109, 0.965], ["Ge", 0.9418, 0.7707, 0.802], ["Zn", 0.1954, 0.4784, 0.9417], ["O", 0.267, 0.1896, 0.8102], ["Zn", 0.3722, 0.8838, 0.9299], ["O", 0.3587, 0.4388, 0.8261], ["Ge", 0.1821, 0.8466, 0.7624], ["O", 0.7958, 0.0082, 0.8255], ["O", 0.815, 0.7925, 0.6638], ["O", 0.3989, 0.071, 0.9114], ["O", 0.1365, 0.7336, 0.7306], ["O", 0.8742, 0.3345, 0.6615], ["Zn", 0.23, 0.4472, 0.7479], ["O", 0.7252, 0.8917, 0.7092], ["O", 0.848, 0.6477, 0.8268], ["O", 0.8829, 0.5849, 0.9235], ["O", 0.3244, 0.169, 0.9656], ["O", 0.6616, 0.825, 0.9664], ["O", 0.3817, 0.3149, 0.8822], ["Zn", 0.9864, 0.3323, 0.6297], ["Ge", 0.8535, 0.1767, 0.8378], ["Zn", 0.3173, 0.3286, 0.6294], ["Ge", 0.4652, 0.2852, 0.6791], ["O", 0.4428, 0.2224, 0.714], ["Ge", 0.8845, 0.9239, 0.6908], ["O", 0.9009, 0.5005, 0.7116], ["O", 0.835, 0.671, 0.9681], ["Ge", 0.991, 0.4578, 0.6855], ["O", 0.8869, 0.8707, 0.782], ["O", 0.5945, 0.4, 0.9174], ["Zn", 0.9887, 0.8324, 0.6349], ["O", 0.8325, 0.1547, 0.9643], ["Ge", 0.5951, 0.189, 0.813], ["Zn", 0.1358, 0.237, 0.6921], ["O", 0.1246, 0.413, 0.6963], ["Zn", 0.1128, 0.8203, 0.6972], ["O", 0.937, 0.2134, 0.87], ["Ge", 0.3368, 0.2001, 0.7435], ["O", 0.1839, 0.7136, 0.9173], ["O", 0.4863, 0.9224, 0.7155], ["Zn", 0.5776, 0.2134, 0.9329], ["Ge", 0.8763, 0.2762, 0.7748], ["O", 0.1533, 0.3319, 0.6132], ["Zn", 0.1709, 0.4522, 0.8187], ["O", 0.5846, 0.3491, 0.82], ["Ge", 0.1635, 0.1484, 0.951], ["Zn", 0.6782, 0.4894, 0.6298], ["O", 0.5531, 0.5947, 0.8715], ["Zn", 0.5053, 0.835, 0.6301], ["O", 0.6842, 0.1479, 0.7865], ["O", 0.3561, 0.634, 0.7285], ["O", 0.5008, 0.493, 0.614], ["O", 0.5031, 0.0164, 0.9628], ["Ge", 0.7157, 0.5406, 0.9427], ["O", 0.4847, 0.7223, 0.6723], ["O", 0.3305, 0.676, 0.6137], ["Zn", 0.6521, 0.1718, 0.638], ["Ge", 0.5915, 0.9002, 0.6897], ["O", 0.9891, 0.9911, 0.613], ["Ge", 0.4389, 0.3568, 0.8025], ["O", 0.4847, 0.157, 0.6603], ["O", 0.8884, 0.1237, 0.7617], ["O", 0.7311, 0.1948, 0.9119], ["O", 0.6721, 0.3265, 0.6122], ["O", 0.8228, 0.1598, 0.6126], ["Ge", 0.4977, 0.4806, 0.902], ["O", 0.8178, 0.4083, 0.7677], ["O", 0.0116, 0.0059, 0.9664], ["Zn", 0.9961, 0.0202, 0.7522], ["O", 0.1394, 0.8876, 0.8065], ["Ge", 0.9663, 0.539, 0.747], ["O", 0.2829, 0.5618, 0.7844], ["O", 0.5238, 0.5246, 0.966], ["O", 0.0075, 0.6925, 0.7735], ["O", 0.3505, 0.8645, 0.7692], ["O", 0.0054, 0.504, 0.6115], ["Zn", 0.1576, 0.6679, 0.631], ["Ge", 0.5224, 0.6882, 0.9426], ["Zn", 0.6138, 0.6431, 0.667], ["O", 0.7227, 0.2369, 0.8408], ["O", 0.4562, 0.2639, 0.771], ["O", 0.1556, 0.1209, 0.9151], ["O", 0.0273, 0.5178, 0.965], ["Ge", 0.0435, 0.6635, 0.9427], ["O", 0.1308, 0.6324, 0.6717], ["Ge", 0.8917, 0.3122, 0.8952], ["O", 0.3474, 0.6557, 0.9645], ["Zn", 0.8007, 0.4712, 0.8448], ["O", 0.9919, 0.9147, 0.7169], ["O", 0.0412, 0.4232, 0.7539], ["Zn", 0.3101, 0.0148, 0.6374], ["Zn", 0.8381, 0.0053, 0.6343], ["O", 0.6714, 0.8397, 0.6131], ["O", 0.6778, 0.3651, 0.9643], ["O", 0.5654, 0.803, 0.7682], ["Ge", 0.2644, 0.0443, 0.8272], ["O", 0.1506, 0.8193, 0.9646], ["O", 0.4891, 0.9995, 0.6133], ["Zn", 0.7508, 0.9596, 0.7876], ["O", 0.3246, 0.166, 0.6121], ["O", 0.3125, 0.3016, 0.6701], ["Ge", 0.4257, 0.5921, 0.8495], ["O", 0.9631, 0.0896, 0.6729], ["Zn", 0.2915, 0.6095, 0.6895], ["Ge", 0.4701, 0.6461, 0.7914], ["O", 0.5291, 0.8384, 0.9228], ["O", 0.6527, 0.6507, 0.9227], ["O", 0.6498, 0.9996, 0.659], ["O", 0.9215, 0.4631, 0.8727], ["O", 0.9696, 0.3132, 0.8101], ["O", 0.2181, 0.0244, 0.8627], ["O", 0.5196, 0.7315, 0.8241], ["Ge", 0.4329, 0.8033, 0.745], ["O", 0.426, 0.0412, 0.821], ["O", 0.2518, 0.5726, 0.854], ["O", 0.8377, 0.6627, 0.6133]]}, "definitions": "The barrier for holes is the channel's valence edge less the insulator's, and that for electrons is the insulator's conduction edge less the channel's. By our own rule, the glass's valence edge passes over one filled level for every 20 anions, which in oxides usually puts it 0.2 to 0.7 eV under the highest, and with nitrogen can put it further. Its conduction edge passes over up to as many empty levels that are spread over fewer than ten atoms.", "run_times": ["r²SCAN and HSE06 on the channel's crystal (8 atoms): 8 s on 16 vCPUs (Intel Xeon).", "melt, quench and vibrations of the glass with PET-MAD, 6 runs (125 atoms): 2,520 to 3,848 s each on 4 vCPUs (AMD EPYC).", "r²SCAN relaxation of the glass in the DFT code, 6 runs (125 atoms): 154 to 912 s each on 16 vCPUs (AMD EPYC, Intel Xeon).", "levels of the glass in the DFT code, once with HSE06 and twice with dielectric-dependent PBE0, 6 runs (125 atoms): 476 to 1,098 s each on 16 vCPUs (AMD EPYC, Intel Xeon).", "melt and quench of the insulator on the channel with PET-MAD, 10 runs (295 atoms): 1,031 to 1,804 s each on 16 vCPUs (AMD EPYC, Intel Xeon).", "r²SCAN relaxation of the stack in the DFT code, 10 runs (391 atoms): 221 to 898 s each on 16 vCPUs (AMD EPYC, Intel Xeon)."]}